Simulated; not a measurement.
{"formula": "TiTaMo", "space_group": "Cmcm", "property": "plasma frequency and Fermi velocity", "method": {"name": "r²SCAN", "program": "The DFT code and BoltzTraP2 26.3.1", "known_error": "In our tests on 28 metals, its plasma frequencies missed the measured ones by 13% in the median and were mostly too high, most of all in the magnets Fe and FeSn, at 1.7 and 2.6 times the measured."}, "notes": ["BoltzTraP2 interpolated the bands from 909 irreducible k-points. The sums over the Fermi surface are at 300 K, without spin–orbit coupling. The plasma frequency is Drude's, unscreened. All electrons are taken to have one mean free path λ, which isn't calculated. Correlations that make electrons heavier are left out."], "caution": "The crystal's structure or ground state is in some doubt; see the notes after the results.", "structure": {"cell": {"a": 3.225, "b": 13.643, "c": 4.562}, "sites": [["Ti", "4c", 0, 0.2366, 0.25], ["Ta", "4c", 0, 0.9191, 0.25], ["Mo", "4c", 0, 0.5843, 0.25]], "relaxed_in": "r²SCAN", "starting_structure": "a calculated one from the Alexandria database"}, "values": {"plasma_frequency_eV": 4.95, "rms_fermi_velocity_1e5_m_per_s": 4.0, "resistivity_times_mean_free_path_1e-16_ohm_m2": 8.84, "lowest_plasma_frequency_eV": 3.61, "highest_plasma_frequency_eV": 5.68, "resistivity_times_mean_free_path_along_best_axis_1e-16_ohm_m2": 6.45, "resistivity_times_mean_free_path_along_worst_axis_1e-16_ohm_m2": 15.7}, "ground_state": {"method": "r²SCAN", "program": "dft", "energy_above_hull_meV_per_atom": 28, "magnetic_order": "none"}, "notes_on_the_results": {"notes": ["The plasma frequency is 5.68 eV along a, 5.30 along c and 3.61 along b, with a root mean square of 4.95. On their own k-mesh, these sums have 0.98 states per eV and atom at the Fermi level.", "The resistivity times λ is 6.45 × 10⁻¹⁶ Ω m² along a, 8.27 along c and 15.7 along b, with a harmonic mean of 8.84.", "The remaining notes are on the crystal's structure and ground state.", "Another structure of this formula, one from OQMD in space group C2/m, lies 21 meV per atom below the crystal."]}, "run_times": {"this_property": ["r²SCAN single point with band energies (6 atoms, 450 k-points, bands at 144 k-points): 25 s on 4 vCPUs (Intel Xeon).", "r²SCAN single point with band energies, 4 runs (6 atoms, 450 k-points): from 7 s (bands at 909 k-points) to 18 s (bands at 320 k-points) on 16 vCPUs, summing to 44 s.", "BoltzTraP2, band interpolation and Boltzmann transport, 3 runs (6 atoms, 8 bands): from 5 s (144 irreducible k-points) to 8 s (909 irreducible k-points) on 4 vCPUs (AMD EPYC), summing to 20 s.", "Together these used 15 vCPU-minutes."]}}